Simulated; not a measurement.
{"formula": "La2W2O9", "space_group": "P-1", "property": "point defect", "of": {"defect": "interstitial La"}, "method": {"name": "r²SCAN supercell at one k-point, searched from several starting structures in PBEsol, corrected for its size, and set against HSE06's band edges", "program": "VASP 6.6.1, with our DFT code for the band edges and the permittivity, and pydefect 0.10.1 for the correction", "known_error": "This sort of defect wasn't checked systematically, but donors' levels deeper than 0.1 eV were 0.4 eV from measured ones on average, and anion vacancies' 0.6 eV; formation energies were 0.5 eV off for Schottky and Frenkel pairs, nearly all in halides, and a like calculation of neutral oxygen vacancies was 0.8 eV off."}, "notes": ["Charges from +3 to −1 were calculated, in a supercell of 78 atoms whose images lie 9.7 Å apart. There, at one mean-value k-point, away from Γ, VASP relaxed 14 defect structures with PBEsol, and then, with r²SCAN, the best at each charge that the defect held. A relaxation stops, often at its first step in the second functional, once it is predicted to gain under 4 meV more in the first or 8 meV in the second, and that gain is counted. One that runs out of steps may have up to 50 meV left. The size correction (after Kumagai and Oba) uses a static permittivity of 15 to 39 by axis.", "Where La has a partly filled d or f shell, its levels are less sure, since r²SCAN misplaces such a shell.", "The remaining notes are on the crystal's structure and ground state.", "In a wide-gap oxide of Ti, V, Nb, Ta, Mo or W, the gap in r²SCAN is typically 0 to 15% below the measured edge of absorption, by our tests."], "caution": "Some of these results are doubtful; see the notes after them.", "structure": {"cell": {"a": 7.048, "b": 7.292, "c": 7.304, "alpha": 70.42, "beta": 83.41, "gamma": 84.98}, "sites": [["La", "2i", 0.124, 0.4123, 0.2708], ["La", "2i", 0.3427, 0.8486, 0.742], ["W", "2i", 0.2219, 0.9385, 0.2711], ["W", "2i", 0.3435, 0.3543, 0.7971], ["O", "2i", 0.0091, 0.0955, 0.2288], ["O", "2i", 0.1581, 0.7459, 0.4909], ["O", "2i", 0.1545, 0.354, 0.65], ["O", "2i", 0.1818, 0.5282, 0.9038], ["O", "2i", 0.2275, 0.8181, 0.0887], ["O", "2i", 0.3127, 0.0899, 0.4166], ["O", "2i", 0.3564, 0.1973, 0.0544], ["O", "2i", 0.4786, 0.4649, 0.292], ["O", "2i", 0.4873, 0.1542, 0.7233]], "relaxed_in": "r²SCAN", "starting_structure": "a measured one from the Crystallography Open Database"}, "values": {"host_band_gap_eV": 4.49, "stable_charges": null, "transition_levels": [{"charges": "+3/+2", "above_valence_band_eV": 3.47, "below_conduction_band_eV": 1.01}, {"charges": "+2/+1", "above_valence_band_eV": null, "below_conduction_band_eV": null}, {"charges": "+1/0", "above_valence_band_eV": null, "below_conduction_band_eV": null}], "formation_energy_with_fermi_level_at_valence_band_top_eV": {"+3": -5.81, "+2": -2.33, "+1": null, "0": 5.12, "-1": 9.94}, "formation_energy_with_fermi_level_in_mid_gap_eV": 0.93, "growth_for_these_energies": {"favours_the_defect": "most", "chemical_potentials_from_elements_at_0_K_eV": {"La": -4.78}, "in_equilibrium_with": ["elemental W", "solid La₂WO₆ from the Materials Project"]}, "opposite_growth": {"chemical_potentials_from_elements_at_0_K_eV": {"La": -8.74}, "in_equilibrium_with": ["O₂ gas at 1000 K and 1 bar", "solid La₂W₃O₁₂ from the Materials Project"], "adds_to_formation_energy_eV": 3.96}, "unpaired_electrons": {"+3": 0, "+2": 1, "+1": 0, "0": 1}, "capture_of_a_carrier": {"charge_before": 2, "captures": "hole", "zero_phonon_line_eV": 3.47, "relaxation_energy_eV": 0.63, "mean_phonon_energy_meV": 76, "huang_rhys_factor": 8.3, "classical_barrier_to_nonradiative_capture_eV": 3.19, "emission_peak_if_radiative_eV": 2.84, "emission_width_at_300_K_eV": 0.54}}, "ground_state": {"method": "r²SCAN", "program": "our DFT code", "energy_above_hull_meV_per_atom": 0, "magnetic_order": "none"}, "notes_on_the_results": {"notes": ["Aligned by the mean electrostatic potential, HSE06's valence-band top lies 0.69 eV below r²SCAN's, and its conduction-band bottom 0.41 eV above r²SCAN's, whose gap is 3.39 eV with the supercell's settings. These values leave out spin–orbit coupling, which narrows the ground state's gap by 0.02 eV. Unless it is said below, a deep level stays put while those edges move, so its depth changes by that edge's shift.", "No negative state was found to be stable in the gap (though the crossing (0/−1) lies only 0.33 eV inside the conduction band).", "At a charge of +3, it has 5 O at 2.19 to 2.45 Å. At a charge of +2, with one unpaired electron and 68% of the atoms' spin on one W, it has 5 O at 2.20 to 2.38 Å. At a charge of 0, with one unpaired electron and 77% of the atoms' spin on three W, it has 6 O at 2.23 to 2.62 Å.", "At a charge of −1 it or the atoms near it can rearrange, but the best such structure that was found misses being stable by 0.33 eV where it comes nearest: it has 6 O at 2.37 to 2.57 Å and 2 W at 2.75 Å, and 2 O atoms have moved 0.7 to 0.8 Å away from it.", "From its element at 0 K, whatever else that would form, it costs 4.78 eV less.", "At a charge of +2 the defect can capture a hole from the valence-band top, which frees 3.47 eV. The atoms then move, by 1.9 amu^½ Å in mass-weighted distance, and give 0.63 eV to phonons, so the emission peaks at 2.84 eV. Of that relaxation, 0.27 eV is the correction for the cell's size, mostly for the ions' polarisation beyond it. The motion and its forces are only those within the cell. By the forces that set off that motion, the phonons' mean energy is 76 meV, and so the Huang–Rhys factor is 8.3. That makes the band 0.52 eV wide at half its height in the cold, and 0.54 eV at 300 K. The two states' parabolas cross 3.2 eV up, which is the classical barrier to capture without light. Any error in HSE06's gap passes into these energies. Stiff modes rule the phonons' mean energy, so the Huang–Rhys factor is a lower bound. The hole is taken from its band's edge, though by this method it first traps itself in this crystal, by 0.83 eV, which would lower the zero-phonon line by as much. In our tests in GaN, this method's emission peaks were 0.15 to 0.9 eV too low.", "The closed shell at a charge of +1 came out unstable beside a stable open one, from whose structure it wasn't started. So a lower form or spin of it may have been missed, and its energy and levels aren't settled.", "These numbers aren't settled, and are only for information. The charges that came out stable are +3, +2 and 0. With the Fermi level at the valence-band top, the formation energy came out at 1.56 eV at a charge of +1. Counted from the valence-band top, the runs put the level (+2/0) at 3.73 eV.", "O₂ is taken as no richer than at 1000 K and 1 bar, and all else is at 0 K. With the Fermi level less than 1.94 eV above the valence-band top its energy is below zero, so it would form until it had pushed the Fermi level back.", "The size correction reaches 1.7 eV, so the energy at a charge of +3 is less sure. Its structure at a charge of +1 isn't described here, and may differ by bonds that are broken or made. Each charge's spin was chosen in PBEsol, at a k-point that splits degenerate levels, so a higher one may be the true one. Only its likeliest places were calculated, so a lower one may have been missed. Only the nearest neighbours are listed, so longer bonds may be left out. In such a compound of W, HSE06's gap may be too wide as well as too narrow, and the levels' depths err with it. The edges' error also passes into the formation energies of charged states, and of those with a shallow or localised carrier.", "Another form of this crystal is 4 meV per atom lower, so this one may be unstable to a distortion that this supercell can't hold."]}, "run_times": {"this_property": ["Our DFT code, r²SCAN single point (26 atoms, 36 k-points): 26 s on 4 vCPUs (Intel Xeon Platinum 8259CL).", "Our DFT code, HSE06 single point with band energies (26 atoms, 3×3×3 k-mesh, bands at 1 k-point): 2.2 min on 16 vCPUs (AMD EPYC).", "Our DFT code, r²SCAN single point with band energies (26 atoms, 60 k-points, bands at 4 k-points): 65 s on 4 vCPUs (Intel Xeon Platinum 8259CL).", "Our DFT code, r²SCAN DFPT Γ-point phonons, permittivity and Born charges with their ground state (26 atoms, 36 k-points, further k-points of its own for the field's response): 6 s on one H100 GPU.", "pydefect, finite-size charge corrections, 17 runs: 2 to 4 s each on 4 vCPUs (AMD EPYC), summing to 48 s.", "Its runs, timed or not, include those on the perfect crystal, and any on an element, but not those behind its hull of competing phases."]}}